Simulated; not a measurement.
{"formula": "Cr5Se8", "space_group": "C2/m", "property": "magnetic moments under pressure", "method": {"name": "r²SCAN, from cells of slightly less and more volume with the shape and atoms relaxed, at 0 K", "program": "dft", "known_error": "In our tests of r²SCAN on three strongly magnetic metals, the net moment's fall with pressure was within 12% of the measured one in two of them, but three times too small in YFe₂, and in 29 crystals whose d ln m/d ln V was 1 or more, another meta-GGA found no magnetic order in half, and typically differed by a factor of two in the rest."}, "notes": ["r²SCAN can give V, Cr or Mn moments that are too large, or that the real metal lacks, and may then make it far too soft. In one test, on ten metals in which a third or more of the atoms were of those elements and had at least 1 μB, three bulk moduli were 24 to 43% below the measured ones, and the rest within 18%.", "The remaining notes are on the crystal's structure and ground state.", "Without a U, r²SCAN can turn an insulating sulfide or selenide with moments into a metal, as r²SCAN did GaV₄S₈ in our tests, though most such metals had no gap in HSE06 either.", "r²SCAN can give a metal moments that are too large, or that the real one lacks, and can choose the wrong order.", "r²SCAN's large moments on Cr made several metals' volumes over 5% too large in our tests."], "structure": {"cell": {"a": 11.695, "b": 7.244, "c": 8.51, "beta": 132.38}, "sites": [["Cr", "2a", 0, 0, 0], ["Cr", "4h", 0, 0.2702, 0.5], ["Cr", "4i", 0.2693, 0, 0.0095], ["Se", "4i", 0.0225, 0, 0.3226], ["Se", "4i", 0.4549, 0, 0.6672], ["Se", "8j", 0.2127, 0.241, 0.1694]], "relaxed_in": "r²SCAN", "starting_structure": "a calculated one from the Materials Project"}, "values": {"log_moment_slope_with_log_volume": 0.51, "hydrostatic_bulk_modulus_GPa": 56.1}, "ground_state": {"method": "r²SCAN", "program": "dft", "energy_above_hull_meV_per_atom": 4, "magnetic_order": "ferromagnetic"}, "notes_on_the_results": {"notes": ["With 2% less and more volume (steps of 0.02 in ln V), and the shape and atoms relaxed, in the same magnetic order, the pressure changes by +1.18 and −1.06 GPa, which is a bulk modulus of 56.1 GPa. Each 1% of volume changes a by 0.52%, b by 0.25% and c by 0.38%, and the angles too.", "The integral of the spin density's size, which is 1.39 μB per atom, changes by −1.01% when squeezed and by +1.01% when stretched, so d ln m/d ln V is 0.51. The net moment changes by +0.014 and −0.011 μB per formula unit."]}, "run_times": {"this_property": ["r²SCAN relaxation in a fixed cell, 7 runs (13 atoms, 7×7×7 k-mesh, spin-polarised): from 58 s (2 steps) to 2.3 min (4 steps) on 16 vCPUs (AMD EPYC), summing to 10 min."]}}